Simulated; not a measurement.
{"formula": "MnMo2O8", "space_group": "P-1", "property": "magnetic ordering temperature, exchange couplings and magnons", "method": {"name": "r²SCAN+U+rVV10 (U = 1.7 eV on Mn and 2.7 eV on Mo) fit to collinear orders' energies, with a classical Monte Carlo", "program": "The DFT code and UppASD 6.0.2", "known_error": "On oxides and fluorides with a U it was mostly too low, and came within a quarter of the measured ordering temperature for 7 of 9 in our first test but only 1 of 11 in a second, where it gave 0.1 to 2 times the measured one, and it was far too high for a ferromagnetic iodide."}, "notes": ["These values belong to the calculated collinear order, which may well not be the real one, and another order would have others.", "The couplings are from the energies of collinear orders, with the relaxed crystal held. 14 runs were made, in cells of up to 22 atoms. The k-meshes have 32 to 45 points.", "They are fitted to E = −Σ J e·e over pairs of unit vectors, so a positive J favours parallel spins. There are 7 couplings, out to 8.0 Å, which take in those of longer bonds. The fit has no separate term for one bond within that reach, at 7.77 Å, so its coupling is either missing or taken in by others. They have as many terms as there are energies, so nothing tests the fit.", "The magnons are from linear spin-wave theory without anisotropy.", "The Curie–Weiss temperature is much rougher than an ordering temperature, and can have the wrong sign where couplings compete.", "A coupling's neighbours are the number of such pairs that an atom of its first site has, on average.", "With the same couplings, quantum spins S would have mean-field and Curie–Weiss temperatures (S + 1)/S times as large as these classical ones.", "With a U the couplings and magnons may still be too strong. Classical spins order too low, which can hide that in the temperature.", "The remaining notes are on the crystal's structure and ground state.", "In our tests on oxides, the gap in r²SCAN with a U missed measured ones by 0.5 eV on average, and was about as often too wide as too narrow.", "r²SCAN+U+rVV10 can choose the wrong magnetic order, or give one to a crystal that really has none."], "caution": "The crystal's structure or ground state is in some doubt; see the notes after the results.", "values": {"neel_temperature_K": 4.6, "mean_field_temperature_K": 13, "curie_weiss_temperature_K": 10, "model_keeps_the_order": true, "magnon_bandwidth_meV": 4.3, "fastest_magnon_speed_km_per_s": 0.52, "slowest_magnon_speed_km_per_s": 0.09, "mean_spins_with_what_they_induce_μB": {"Mn": 3.0}, "chief_couplings": [{"pair": "Mn–Mn", "distance_Å": 4.74, "neighbours": 2, "spins": "opposed", "J_meV": -0.43}, {"pair": "Mn–Mn", "distance_Å": 5.02, "neighbours": 2, "spins": "parallel", "J_meV": 1.51}, {"pair": "Mn–Mn", "distance_Å": 5.91, "neighbours": 2, "spins": "opposed", "J_meV": 0.28}, {"pair": "Mn–Mn", "distance_Å": 6.48, "neighbours": 2, "spins": "opposed", "J_meV": -0.01}, {"pair": "Mn–Mn", "distance_Å": 6.63, "neighbours": 2, "spins": "opposed", "J_meV": -0.03}, {"pair": "Mn–Mn", "distance_Å": 7.38, "neighbours": 2, "spins": "parallel", "J_meV": 0.0}, {"pair": "Mn–Mn", "distance_Å": 7.98, "neighbours": 2, "spins": "parallel", "J_meV": 0.0}]}, "structure": {"cell": {"a": 4.739, "b": 5.024, "c": 6.63, "alpha": 65.93, "beta": 79.1, "gamma": 74.49}, "sites": [["Mn", "1a", 0, 0, 0], ["Mo", "2i", 0.2578, 0.3412, 0.1964], ["O", "2i", 0.0992, 0.3744, 0.8436], ["O", "2i", 0.1226, 0.0129, 0.2515], ["O", "2i", 0.3549, 0.3028, 0.4373], ["O", "2i", 0.3666, 0.7486, 0.9703]], "relaxed_in": "r²SCAN+U+rVV10 (U = 1.7 eV on Mn and 2.7 eV on Mo)", "starting_structure": "a calculated one from the Alexandria database"}, "ground_state": {"method": "r²SCAN+U+rVV10", "program": "dft", "energy_above_hull_meV_per_atom": 68, "magnetic_order": "antiferromagnetic", "kind_of_order_is_decided_in_this_method": false}, "notes_on_the_results": {"notes": ["All of one atom's couplings add up to: Mn +3.37 meV. In such a sum each counts as positive where it favours this order. In the model, parallel spins lie 0.36 meV per spin above this order, with the structure held.", "In the model this order is stable against every small turn, so no spiral, canting or other order lies lower.", "The remaining notes are on the crystal's structure and ground state.", "The magnetic order is undecided, since the lowest states are too close to rank with confidence.", "The gap depends on the order: in r²SCAN+U+rVV10 and on the same k-points, another state, with a net moment of 3.0 μB per formula unit, has a gap that is 0.11 eV narrower."]}, "run_times": {"this_property": ["r²SCAN+U+rVV10 single point, 14 runs (22 atoms, spin-polarised): from 6 s (32 k-points) to 13 s (45 k-points) on 16 vCPUs (AMD EPYC), summing to 2.5 min.", "UppASD, classical Heisenberg Monte Carlo temperature scan with the model's ground state and spin waves (2 spins and 14 couplings per cell, supercells of some thousands of spins): 32 s on 16 vCPUs (AMD EPYC).", "Together these used 49 vCPU-minutes."]}}